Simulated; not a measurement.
{"formula": "K2VO(P2O7)", "space_group": "P4bm", "property": "relaxed structure and formation energy", "method": {"name": "r²SCAN+U (U = 1 eV on V)", "program": "dft", "known_error": "On oxides and halides with a U in our tests, it missed measured formation enthalpies by 0.03 eV per atom and volumes by 1% on average. Its competing phases and elements may have used any of our builds. Put on one zero, their energies agreed within 0.13 meV per atom in nine of ten, but about one magnetic run in fifty ended in another state."}, "notes": ["The hull is built from a list of measured and predicted phases of these elements, in the same method. Most of those were relaxed by a learned potential and then loosely by DFT, which in a few left the potential's cell as it was.", "The energies of the metals with a U, and of O₂, F₂ and Cl₂, each have a shift that is fitted to measured formation enthalpies.", "A label such as O1 counts that element's sites, in the structure's order.", "The formation energy is relative to bcc K, V's fitted energy, black P (measured enthalpies usually start from red P or else from white P, which lies higher) and O₂'s fitted energy.", "Our list of phases has no other structure of this formula, so none was compared.", "In our tests on six oxides and oxyhalides of Ti or V with one d electron, the gap in r²SCAN with a U was 0.1 to 0.7 eV too narrow in three, but about 0.8 too wide in the three whose measured gaps are only 0.1 to 0.2 eV.", "r²SCAN+U can choose the wrong magnetic order, or give one to a crystal that really has none.", "A U can give moments to a compound with one d electron that really has none, as it does the metal SrVO₃, and VO₂, whose ions really pair."], "caution": "Some of these results are doubtful; see the notes after them.", "structure": {"cell": {"a": 8.323, "c": 5.365}, "sites": [["K", "4c", 0.1716, 0.6716, 0], ["V", "2a", 0, 0, 0.473], ["P", "4c", 0.3717, 0.8717, 0.4839], ["O", "2a", 0, 0, 0.7693], ["O", "2b", 0.5, 0, 0.3721], ["O", "4c", 0.3738, 0.8738, 0.7611], ["O", "8d", 0.0757, 0.2138, 0.3619]], "relaxed_in": "r²SCAN+U (U = 1 eV on V)", "before_relaxation": {"source": "a measured one from the Crystallography Open Database", "space_group": "P4bm", "cell": {"a": 8.277, "c": 5.42}, "sites": [["K", "4c", 0.1711, 0.6711, 0], ["V", "2a", 0, 0, 0.4746], ["P", "4c", 0.372, 0.872, 0.4899], ["O", "2a", 0, 0, 0.7705], ["O", "2b", 0.5, 0, 0.3806], ["O", "4c", 0.3723, 0.8723, 0.765], ["O", "8d", 0.075, 0.2149, 0.3675]]}}, "values": {"formation_energy_eV_per_atom": -2.568, "energy_above_hull_meV_per_atom": 2, "band_gap_eV": 2.61, "gap_is_direct": true, "least_direct_gap_eV": 2.61, "density_g_per_cm3": 2.85, "volume_Å3_per_atom": 14.3, "magnetic_order": "antiferromagnetic", "kind_of_order_is_decided_in_this_method": true, "net_moment_μB_per_formula_unit": 0.0, "dimensions_of_bonding": 3, "is_polar": true, "nearest_neighbours_Å": {"P–O": 1.49, "V–O": 1.59, "K–O": 2.7}, "neighbours": {"K": "10 O at 2.70 to 3.32 Å [3 more O at 3.93 to 4.03 Å]", "V": "5 O (1 at 1.59 and 4 at 1.98 Å) [VO₅ square pyramid]", "P": "4 O (1 at 1.49, 2 at 1.53 and 1 at 1.63 Å)", "O1": "1 V at 1.59 Å and 4 K at 3.32 Å", "O2": "2 P at 1.63 Å (137° apart) and 2 K at 2.84 Å", "O3": "1 P at 1.49 Å and 3 K (1 at 2.70 and 2 at 2.82 Å)", "O4": "1 P at 1.53 Å, 1 V at 1.98 Å (P–O–V 137°) and 2 K at 2.88 and 2.99 Å"}, "shortest_distances_of_other_pairs_Å": {"K–P": 3.5, "K–V": 3.99}, "lowest_mixture_of_other_formulas": [{"formula": "KVO(PO4)", "space_group": "Pna2_1", "share_of_atoms": 0.615, "formation_energy_eV_per_atom": -2.589, "structure_is_from": "the Materials Project"}, {"formula": "KPO3", "space_group": "P2_1/c", "share_of_atoms": 0.385, "formation_energy_eV_per_atom": -2.539, "structure_is_from": "the Materials Project"}], "energy_above_that_mixture_meV_per_atom": 2}, "measured": ["Measured at an unlisted temperature: a = 8.277 Å and c = 5.420 Å (Doklady Akademii Nauk SSSR 250, 350, 1980; COD 1530009). The relaxed volume is 0.1% larger. In the measured cell, the relaxed fractional coordinates put every atom within 0.03 Å of its measured place.", "Measured: volume 14.28 Å³/atom (diffraction)."], "notes_on_the_results": {"notes": ["A learned potential took the relaxation's first steps, and DFT finished it. Its relaxation looked for no distortion of lower symmetry, except any that an order of spins or orbitals brings. A separate calculation of its harmonic phonons, in the same method, gave an imaginary mode. That may mean that the crystal would distort at 0 K, but in a metal or a magnet it can also be only an error of that calculation. These values are for the structure as given.", "The lowest orders that were compared lie within 1 meV per magnetic atom of each other, so in this method the crystal would order only below about 10 K, if at all, unless other pairs of spins couple more strongly.", "Through its 5 O, V shares corners with 4 P. Through its 4 O, P shares corners with 2 V and 1 P (P–O–P 137°). That count leaves out K.", "The relaxed crystal is itself among the listed phases, one from the Materials Project, and the Materials Project or the COD lists a sample in its space group.", "Occupations of the d shells' natural orbitals, out of 1 for each spin, with U = 1 eV on V: V, majority 0.99, 0.37, 0.29 × 2, 0.22 and minority 0.32, 0.23 × 2, 0.21, 0.08.", "The electrons with a U may settle in several states, and this is the lowest that a search found in this cell.", "The band gap is direct, at M."]}, "run_times": {"relaxation_and_ground_state": ["The learned potential PET-OMat, first guess at the structure, which DFT may not use (26 atoms): 8 s on 4 vCPUs (AMD EPYC).", "r²SCAN+U single point, 8 runs (26 atoms): from 13 s (24 k-points, light settings) to 32 s (24 k-points, spin-polarised) on 4 vCPUs (AMD EPYC), summing to 3.0 min.", "r²SCAN+U single point, 6 runs (spin-polarised): from 17 s (52 atoms, 12 k-points, light settings) to 34 s (26 atoms, 175 k-points) on 16 vCPUs (AMD EPYC), summing to 2.3 min.", "r²SCAN+U search for the lowest filling of the orbitals, 2 runs (26 atoms, 8 k-points, spin-polarised, light settings): 21 to 48 s each on 4 vCPUs (AMD EPYC).", "r²SCAN+U relaxation (26 atoms, 24 k-points, spin-polarised, 7 steps): 27 s on 16 vCPUs (AMD EPYC).", "r²SCAN+U single point with band energies, 2 runs (26 atoms, 175 k-points, spin-polarised): 38 s (bands at 12 k-points) and 51 s (bands at 43 k-points) on 16 vCPUs (AMD EPYC).", "Together these used 86 vCPU-minutes."]}}